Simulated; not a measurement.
{"formula": "TiTaWIr", "space_group": "F-43m", "property": "relaxed structure and formation energy", "method": {"name": "r²SCAN", "program": "dft", "known_error": "On alloys and other crystals with few anions or none in our tests, it missed measured formation enthalpies by 0.05 eV per atom and volumes by 1.5% on average. Its competing phases and elements may have used any of our builds. Put on one zero, their energies agreed within 0.13 meV per atom in nine of ten, but about one magnetic run in fifty ended in another state."}, "notes": ["A learned potential took the relaxation's first steps, and DFT finished it. No distortion of lower symmetry was looked for, except any that an order of spins or orbitals brings, so the crystal may be unstable against one.", "The values with spin–orbit coupling rest on a further run, with no atom moved. All the others leave it out.", "The hull is built from a list of measured and predicted phases of these elements, in the same method. Most of those were relaxed by a learned potential and then loosely by DFT, which in a few left the potential's cell as it was.", "In our tests the cohesive energies of 22 transition metals missed by 0.4 eV per atom on average, and a compound carries its elements' errors in proportion.", "The states at the Fermi level are averaged over about 0.1 eV.", "The formation energy is relative to ω-Ti (lower in r²SCAN than its usual form), bcc Ta, bcc W and fcc Ir.", "Our list of phases has no other structure of this formula, so none was compared."], "values": {"formation_energy_eV_per_atom": -0.521, "energy_above_hull_meV_per_atom": 38, "cohesive_energy_eV_per_atom": 7.45, "band_gap_eV": 0.0, "states_at_fermi_level_per_eV_per_atom": 0.21, "unenhanced_sommerfeld_coefficient_mJ_per_K2_per_mol_of_atoms": 0.48, "density_g_per_cm3": 15.91, "volume_Å3_per_atom": 15.78, "magnetic_order": "none", "formation_energy_with_spin_orbit_eV_per_atom": -0.52, "band_gap_with_spin_orbit_eV": 0.0, "states_at_fermi_level_with_spin_orbit_per_eV_per_atom": 0.13, "dimensions_of_bonding": 3, "is_polar": false, "nearest_neighbours_Å": {"Ta–W": 2.74, "Ti–Ir": 2.74, "Ti–W": 2.74}, "neighbours": {"Ti": "4 W at 2.74 Å, 4 Ir at 2.74 Å and 6 Ta at 3.16 Å", "Ta": "4 W at 2.74 Å, 4 Ir at 2.74 Å and 6 Ti at 3.16 Å", "W": "4 Ti at 2.74 Å, 4 Ta at 2.74 Å and 6 Ir at 3.16 Å", "Ir": "4 Ti at 2.74 Å, 4 Ta at 2.74 Å and 6 W at 3.16 Å"}, "lowest_mixture_of_other_formulas": [{"formula": "Ti4WIr3", "space_group": "I4/mmm", "share_of_atoms": 0.4, "formation_energy_eV_per_atom": -0.798, "structure_is_from": "Alexandria"}, {"formula": "TaW2", "space_group": "I4/mmm", "share_of_atoms": 0.3, "formation_energy_eV_per_atom": -0.119, "structure_is_from": "OQMD"}, {"formula": "Ta3Ir", "space_group": "Pm-3n", "share_of_atoms": 0.2, "formation_energy_eV_per_atom": -0.542, "structure_is_by_analogy": true}, {"formula": "TiIr", "space_group": "Cmmm", "share_of_atoms": 0.1, "formation_energy_eV_per_atom": -0.957, "structure_is_from": "OQMD"}], "energy_above_that_mixture_meV_per_atom": 38}, "structure": {"cell": {"a": 6.32}, "sites": [["Ti", "4a", 0, 0, 0], ["Ta", "4b", 0.5, 0.5, 0.5], ["W", "4c", 0.25, 0.25, 0.25], ["Ir", "4d", 0.75, 0.75, 0.75]], "relaxed_in": "r²SCAN", "before_relaxation": {"source": "a calculated one from the Alexandria database", "space_group": "F-43m", "cell": {"a": 6.353}, "sites": [["Ti", "4a", 0, 0, 0], ["Ta", "4b", 0.5, 0.5, 0.5], ["W", "4c", 0.25, 0.25, 0.25], ["Ir", "4d", 0.75, 0.75, 0.75]]}}, "notes_on_the_results": {"notes": ["No lower state came from starting with parallel spins.", "Its electrons could fill whole bands, but these overlap the next by at least 0.70 eV."]}, "run_times": {"relaxation_and_ground_state": ["The learned potential PET-MAD, first guess at the structure, which DFT may not use (4 atoms): 11 s on 4 vCPUs (AMD EPYC).", "r²SCAN single point, 4 runs (4 atoms): from 5 s (8×8×8 k-mesh, light settings) to 7 s (8×8×8 k-mesh, spin-polarised, light settings) on 4 vCPUs (AMD EPYC), summing to 25 s.", "r²SCAN relaxation, 2 runs (4 atoms): 7 s (9×9×9 k-mesh, 4 steps) and 15 s (15×15×15 k-mesh, 3 steps) on 4 vCPUs (AMD EPYC).", "r²SCAN single point with band energies, 4 runs (4 atoms, 9×9×9 k-mesh): from 6 s (bands at 12 k-points) to 11 s (bands at 378 k-points) on 4 vCPUs (AMD EPYC), summing to 32 s.", "r²SCAN single point with density of states (4 atoms, 13×13×13 k-mesh): 11 s on 4 vCPUs (AMD EPYC).", "r²SCAN+SOC single point with density of states (4 atoms, 13×13×13 k-mesh): 10 s on 16 vCPUs (AMD EPYC).", "Together these used 9.4 vCPU-minutes."]}}